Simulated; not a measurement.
{"formula": "Mg5ZnGa4", "space_group": "P4/mmm", "property": "orbital make-up of the electronic states", "method": {"name": "r²SCAN, with Löwdin's projections of the states", "program": "our DFT code", "known_error": "In our tests on 61 crystals, our DFT code and VASP agreed within 0.05 eV on a centre and 1 point on a share nine times in ten, but another choice of orbitals often changes a share by 10 to 60% of itself, and typically moves a centre by 0.1 eV, or by 0.3 for an early metal's d and 0.7 for a metal's p."}, "notes": ["Our DFT code projects the states on free atoms' orbitals, made orthogonal by Löwdin's method, and our own script averages over energy, so counts and shares are approximate.", "A shell's centre is the mean energy of the middle 80% of its filled states, over all its element's atoms, and its marks are the means around their 10% and 90% points. Its count includes its share of the bonds, so a formally empty shell has one too.", "In our tests against measurement (in arXiv:1505.05245 and arXiv:2007.11150), r²SCAN put the d states of Zn and Cd 1.6 to 3.2 eV too high.", "Energies are from the Fermi level, and states are counted down to −17 eV. A shell may have gaps between its marks, so its centre is a mean and needn't be a level. Weight in a distant band can pull a mark far out, and the centre too.", "Densities of states are of both spins, and are converged to about 5%, except beside narrow peaks and in dips. Those at the Fermi level are averaged over about 0.1 eV, so beside a steep edge they take in its tail.", "The rest of the states lies in shells that aren't named, such as most elements' outer s, or in no orbital, as between the atoms. Most metals' empty p shells aren't projected on, so their neighbours' counts and shares take in part of that weight."], "structure": {"cell": {"a": 3.227, "c": 17.649}, "sites": [["Mg", "1a", 0, 0, 0], ["Mg", "2g", 0, 0, 0.2042], ["Mg", "2g", 0, 0, 0.4062], ["Zn", "1d", 0.5, 0.5, 0.5], ["Ga", "2h", 0.5, 0.5, 0.1021], ["Ga", "2h", 0.5, 0.5, 0.3055]], "relaxed_in": "r²SCAN", "starting_structure": "a calculated one from the Alexandria database"}, "values": {"filled_shells": {"Zn 3d": {"electrons_per_atom": 10.0, "centre_eV": -7.72, "lower_mark_eV": -7.9, "upper_mark_eV": -7.5}, "Ga 4s": {"electrons_per_atom": 1.6, "centre_eV": -5.98, "lower_mark_eV": -8.9, "upper_mark_eV": -1.5}, "Ga 4p": {"electrons_per_atom": 2.8, "centre_eV": -3.06, "lower_mark_eV": -7.1, "upper_mark_eV": -0.6}}, "states_at_the_fermi_level_per_eV_per_atom": 0.31, "mean_states_per_eV_per_atom_in_ranges_from_the_fermi_level": {"−1.5 to 0 eV": 0.32, "−0.3 to 0 eV": 0.32, "0 to 0.3 eV": 0.33, "0 to 1.5 eV": 0.34}, "shares_at_the_fermi_level_percent": {"Ga 4p": 54, "Ga 4s": 13, "the rest": 33}, "states_at_the_fermi_level_per_eV_per_atom_of_its_element": {"Zn 3d": 0.005, "Ga 4s": 0.098, "Ga 4p": 0.42}}, "ground_state": {"method": "r²SCAN", "program": "our DFT code", "energy_above_hull_meV_per_atom": 63, "magnetic_order": "none"}, "notes_on_the_results": {"notes": ["Within 1.5 eV of the Fermi level the density of states, per eV and atom and averaged over about 0.1 eV, is highest (0.39) at the upper end of that range. Within 1.5 eV of the Fermi level it is lowest (0.30) at −1.15 eV."]}, "run_times": {"this_property": ["Our DFT code, r²SCAN single point with density of states (10 atoms, 363 k-points, 1,600-point k-mesh for the density of states): 15 s on 16 vCPUs (AMD EPYC)."]}}